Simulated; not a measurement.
{"formula": "Tl2AgPdF6", "space_group": "I4/m", "property": "electric field gradients and quadrupole couplings", "method": {"name": "r²SCAN", "program": "dft", "known_error": "In our tests on 74 crystals, none a known magnet or with a U, 83 quadrupole couplings lay typically 10% from the measured ones, but small ones can be far off, and in four salts with nearly degenerate d orbitals Fe's Mössbauer splittings were mostly 1.6 to 3 times too large."}, "notes": ["Spin–orbit coupling is left out, which can move the gradients at and beside Tl. In our tests it moved some heavy elements' by next to nothing, and Bi's in Bi₂Se₃ by over half.", "The gradients are those of the magnetic state, whose order, uneven filling of the orbitals or slight distortion can give a site a gradient or an asymmetry that the structure's symmetry forbids.", "The remaining notes are on the crystal's structure and ground state.", "Without a U, r²SCAN can turn an insulating oxide or halide with moments into a metal.", "r²SCAN can give a metal moments that are too large, or that the real one lacks, and can choose the wrong order."], "caution": "Some of these results are doubtful; see the notes after them.", "structure": {"cell": {"a": 6.113, "c": 8.719}, "sites": [["Tl", "4d", 0, 0.5, 0.25], ["Ag", "2a", 0, 0, 0], ["Pd", "2b", 0, 0, 0.5], ["F", "4e", 0, 0, 0.258], ["F", "8h", 0.247, 0.2816, 0]], "relaxed_in": "r²SCAN", "starting_structure": "a calculated one from the Open Quantum Materials Database"}, "values": {"sites": null}, "ground_state": {"method": "r²SCAN", "program": "dft", "energy_above_hull_meV_per_atom": 10, "magnetic_order": "ferromagnetic"}, "notes_on_the_results": {"notes": ["The gradients are for atoms at rest. Vzz is the tensor's principal value of largest size, in 10²¹ V/m², and η its asymmetry. A site's number counts its element's sites in the structure's order. None is given as a value, since a gradient at Ag didn't settle.", "The gradient at Ag didn't settle, since its Vzz of about −0.25 changes by 0.08 on a coarser mesh of k-points.", "Vzz at other sites: Tl −0.27, Pd −3.98, F1 +13.9, F2 +15.4. Vzz at Pd is unsure, since it's what is left of large parts that cancel, on which our codes have disagreed.", "At another element's site that isn't called unsure, a coarser mesh of k-points may change the gradient by up to a quarter, or by 0.04 × 10²¹ V/m² where it is small.", "The remaining notes are on the crystal's structure and ground state.", "The Pd ions lie on a symmetry axis and, by a rough count from the net moment, may have their d level partly filled, and no run started from a Jahn–Teller distortion that alternates from ion to ion. So r²SCAN could have missed a gap that needs such a distortion, or an order of the orbitals or charges."]}, "run_times": {"this_property": ["r²SCAN single point with electric field gradients, 2 runs (10 atoms, spin-polarised): 28 s (1,152 k-points) and 63 s (2,400 k-points) on 16 vCPUs."]}}